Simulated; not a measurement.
{"formula": "HfNi", "space_group": "Cmcm", "property": "optical response and colour of a metal", "method": {"name": "r²SCAN", "program": "dft", "known_error": "In our tests on 21 metals, its reflectance near 633 nm missed the measured one by 4 percentage points in the median, but by 19 to 28 in copper, TiN and AuAl₂, and in an earlier test by 38 in VN."}, "notes": ["The spectrum is that of independent particles, without local fields or spin–orbit coupling. The free electrons' damping isn't calculated, but taken as 0.1 eV. The transitions between bands are smeared by 0.1 eV, and their lifetimes, which would smooth peaks and dips, are left out.", "A reflectance is a flat surface's at normal incidence, and the colour is that of its mirror reflection in daylight. They and ε are means over polarisations. The film is free-standing and has that mean ε, and the sunlight is AM1.5G. The sphere is far smaller than the wavelength, and a value for a range is a mean over photon energy.", "The lowest plasmon is taken as the first energy at which ε₁ rises through zero with an ε₂ under 2, or under 5 if that zero is sharp. The strongest peak of energy loss can lie far higher. Over 8 eV ε₁ often grazes zero, so the plasmon can be many eV wide, and another zero could have counted. Its energy hasn't been tested against measurement."], "values": {"unscreened_plasma_energy_of_free_electrons_eV": 3.88, "least_unscreened_plasma_energy_over_polarisations_eV": 3.56, "polarisation_of_plasmon_and_onset": "along a", "lowest_plasmon_eV": 15.93, "interband_onset_eV": null, "reflectance_percent": {"450 nm": 50, "550 nm": 52, "633 nm": 55, "650 nm": 55}, "permittivity_at_633_nm": {"ε1": -0.94, "ε2": 19}, "interband_ε2": {"0.5 eV": 55, "0.75 eV": 59, "1 eV": 47, "1.25 eV": 34, "1.5 eV": 26, "2 eV": 18, "3 eV": 13, "5 eV": 10}, "plasmonic_quality_−ε1/ε2_at_633_nm": 0.05, "colour_CIELAB": {"L*": 78, "a*": 0, "b*": 2, "C*": 2}, "sunlight_absorbed_by_an_opaque_piece_percent": 41, "daylight_through_a_10_nm_film_percent": 24, "width_of_hyperbolic_range_eV": 0.0, "absorption_of_a_small_sphere_in_water_um2_per_um3": {"400 to 700 nm": 16, "700 to 1350 nm": 5.0}, "mean_interband_ε2_from_800_to_2500_nm": 45}, "structure": {"cell": {"a": 3.214, "b": 9.832, "c": 4.045}, "sites": [["Hf", "4c", 0, 0.1395, 0.25], ["Ni", "4c", 0, 0.4163, 0.25]], "relaxed_in": "r²SCAN", "starting_structure": "a guess, made by putting other elements into another crystal's structure, and relaxing or resizing it with learned potentials"}, "ground_state": {"method": "r²SCAN", "program": "dft", "energy_above_hull_meV_per_atom": 0, "magnetic_order": "none"}, "notes_on_the_results": {"notes": ["The free electrons' plasma energy is 3.88 eV (4.3 along a, 3.7 along b and 3.6 along c). The plasmon is given for light polarised along a, where the crystal conducts best. That polarisation's ε₁ first rises through zero at 3.15 eV, but with an ε₂ of 11 that is too damped to count as a plasmon. The lowest zero that is sharp, or has little loss, is the plasmon at 15.93 eV.", "Up to 8 eV, the mean ε₂ of the transitions between bands has a local peak of 59 at 0.7 eV. For light polarised along a, the ε₂ of the transitions between bands is already over 1 at 0.3 eV, the lowest energy that is looked at, so no onset is given. A clear window, in which it stays under 1 just above the plasmon, is looked for only where the plasmon lies under 5 eV.", "At 633 nm, by axis, ε is −10 + 20i along a, 2.1 + 17i along b and 5.2 + 19i along c. Depending on the polarisation, it reflects 65% along a, 49% along b and 49% along c, a contrast of 16 points.", "The absorption of a small sphere of it in water has no strong, clear peak between 0.5 and 5 eV, but rises to 50 μm² per μm³ by 5 eV. The sphere's plasmon needs ε₁ near −3.5 and a small ε₂.", "From 1.64 eV to 3.14 eV, ε₁ is negative for one polarisation and positive for another, and that is the widest of several such stretches. But to count as hyperbolic it has to be larger in size than ε₂ in both, and no such range is 0.05 eV wide. Within that stretch it comes nearest at 1.92 eV, where ε is −11 + 22i along a, 1.6 + 17i along b and 5.3 + 19i along c.", "The remaining notes are on the crystal's structure and ground state.", "The crystal's relaxation began in space group P2_1/m with 4 atoms in the primitive cell, and ended within 0.03 Å of the higher symmetry of space group Cmcm."]}, "run_times": {"this_property": ["r²SCAN single point with independent-particle optics (4 atoms, 900 k-points, 40 empty bands, k·p interpolation between the k-points): 52 min on 4 vCPUs (AMD EPYC)."]}}